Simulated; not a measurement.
{"formula": "Ca2PtO4", "space_group": "Cmmm", "property": "Seebeck coefficient against doping and temperature", "of": {"carriers": "holes"}, "method": {"name": "Boltzmann equation at a constant relaxation time, on r²SCAN's bands with spin–orbit coupling", "program": "The DFT code and BoltzTraP2 26.3.1", "known_error": "In our only tests with gaps over 1 eV in r²SCAN, on three oxides and TiCoSb, whose gaps reach 2.2 eV, it fell short of all 14 measured coefficients, typically by a third."}, "notes": ["BoltzTraP2 interpolated the bands from 303 k-points that symmetry leaves distinct, and misses further points near the edges by about 1 meV.", "Each mass is that of one parabolic band with as many holes and the same conductivity or Seebeck coefficient.", "The values without an axis are for grains of all orientations side by side.", "While one sign of carrier conducts, the coefficient depends on how the relaxation time changes with energy, and not on its length. The second set of values has scattering in proportion to the density of states, which in doped crystals missed measurements by more, nearly always falling short, and sometimes had the wrong sign.", "Doping only moves the Fermi level in the static crystal's bands, which is crude at 10²¹ per cm³. Phonon drag and polarons are left out, and whether the crystal can be so doped or so heated isn't calculated.", "The remaining notes are on the crystal's structure and ground state.", "In our tests on compounds of Rh, Ir, Pd, Pt or Au with oxygen or a halogen, the gap in r²SCAN was typically 30 to 50% narrower than HSE06's, which may itself be too wide."], "caution": "Some of these results are doubtful; see the notes after them.", "structure": {"cell": {"a": 6.782, "b": 9.212, "c": 3.229}, "sites": [["Ca", "4e", 0.25, 0.25, 0], ["Pt", "2c", 0.5, 0, 0.5], ["O", "4g", 0.3115, 0, 0], ["O", "4j", 0, 0.2759, 0.5]], "relaxed_in": "r²SCAN", "starting_structure": "a calculated one, made by putting other elements into a structure from the Materials Project or the Crystallography Open Database and relaxing it with the learned potential PET-OMat"}, "values": {"net_doping_per_cm3": [1e+18, 1e+19, 1e+20, 1e+21], "seebeck_coefficient_microvolt_per_K": {"300 K": [632, 434, 242, 87], "600 K": [724, 526, 330, 148], "900 K": [771, 573, 376, 184]}, "seebeck_coefficient_with_scattering_by_density_of_states_microvolt_per_K": {"300 K": [570, 373, 187, 47], "600 K": [663, 465, 269, 92], "900 K": [713, 515, 317, 128]}, "seebeck_coefficient_by_axis_microvolt_per_K": {"a": {"300 K": [631, 433, 240, 82], "600 K": [717, 519, 322, 139], "900 K": [762, 564, 366, 174]}, "b": {"300 K": [631, 433, 241, 86], "600 K": [722, 523, 327, 144], "900 K": [767, 568, 371, 178]}, "c": {"300 K": [634, 437, 244, 90], "600 K": [731, 533, 336, 156], "900 K": [780, 582, 385, 194]}}, "conductivity_over_relaxation_time_1e18_per_ohm_m_s": {"300 K": [0.015, 0.15, 1.4, 13], "600 K": [0.013, 0.13, 1.3, 12], "900 K": [0.011, 0.11, 1.1, 9.7]}, "conductivity_over_relaxation_time_by_axis_1e18_per_ohm_m_s": {"a": {"300 K": [0.0098, 0.098, 0.97, 8.4], "600 K": [0.0083, 0.083, 0.82, 7.2], "900 K": [0.0067, 0.067, 0.66, 5.9]}, "b": {"300 K": [0.017, 0.17, 1.7, 15], "600 K": [0.015, 0.15, 1.5, 13], "900 K": [0.012, 0.12, 1.2, 11]}, "c": {"300 K": [0.017, 0.17, 1.7, 16], "600 K": [0.015, 0.15, 1.5, 14], "900 K": [0.013, 0.13, 1.3, 12]}}, "undoped_seebeck_coefficient_microvolt_per_K": {"900 K": 74}, "undoped_seebeck_coefficient_with_scattering_by_density_of_states_microvolt_per_K": {"900 K": 274}, "undoped_seebeck_coefficient_by_axis_microvolt_per_K": {"a": {"900 K": -60}, "b": {"900 K": 756}, "c": {"900 K": -182}}, "undoped_conductivity_over_relaxation_time_1e18_per_ohm_m_s": {"900 K": 0.0003}, "undoped_conductivity_over_relaxation_time_by_axis_1e18_per_ohm_m_s": {"a": {"900 K": 0.00021}, "b": {"900 K": 0.00022}, "c": {"900 K": 0.00047}}, "undoped_carriers_of_each_sign_per_cm3": {"900 K": 1.5e+16}, "fermi_level_below_the_valence_band_top_eV": {"300 K": [-0.12, -0.06, 0.0, 0.11], "600 K": [-0.31, -0.19, -0.06, 0.09], "900 K": [-0.52, -0.34, -0.16, 0.04]}, "conductivity_mass_in_electron_masses": {"300 K": [1.9, 1.9, 2.0, 2.2], "600 K": [2.2, 2.2, 2.2, 2.4], "900 K": [2.6, 2.6, 2.7, 2.9]}, "seebeck_mass_in_electron_masses": {"300 K": [2.9, 2.9, 3.0, 3.1], "600 K": [3.0, 3.0, 3.0, 3.0], "900 K": [2.9, 2.9, 2.9, 2.8]}, "highest_power_factor_over_relaxation_time_1e10_W_per_m_K2_s": {"300 K": 11, "600 K": 25, "900 K": 33}, "doping_at_that_power_factor_per_cm3": {"300 K": 4e+20, "600 K": 9e+20, "900 K": 1e+21}, "seebeck_coefficient_at_that_power_factor_microvolt_per_K": {"300 K": 140, "600 K": 156, "900 K": 184}, "gap_of_these_bands_eV": 1.74}, "ground_state": {"method": "r²SCAN", "program": "dft", "energy_above_hull_meV_per_atom": 6, "magnetic_order": "none"}, "notes_on_the_results": {"notes": ["The bands have a gap of 1.74 eV, against a gap of 1.69 eV without spin–orbit coupling.", "Within 0.3 eV of their top, the valence bands have maxima at the zone-boundary point k = (0, 0, 0.5) (one valley) and at the zone-boundary point k = (0, 1, 0) (one valley, 0.01 eV lower). Here k is in the reciprocal axes of the conventional cell. Valleys with a barrier of under 15 meV between them count as one.", "The undoped values hang on the gap, and the coefficient above all on the assumption that electrons and holes have the same relaxation time. At 900 K they hold only for a perfect crystal, since a real one's defects can outnumber so few carriers. At 900 K the coefficient can be tens of μV/K off, since the sums count no state over 18 kT from the Fermi level. At 300 and 600 K the gap is too wide for the sums to give them.", "The highest power factor is sought among the dopings of 10¹⁷ to 10²¹ per cm³ that give the coefficient the carriers' own sign, and leave the Fermi level within 0.5 eV of the gap. At 900 K it is still rising at one of those limits.", "The remaining notes are on the crystal's structure and ground state.", "The crystal lies 6 meV per atom above another structure of this formula, one from OQMD in space group Pbam."]}, "run_times": {"this_property": ["r²SCAN+SOC single point with band energies, 2 runs (7 atoms, 96 k-points): 11 s (bands at 74 k-points) and 24 s (bands at 240 k-points) on 16 vCPUs (Intel Xeon).", "r²SCAN+SOC single point with band energies (7 atoms, 96 k-points, bands at 29 k-points): 29 s on 4 vCPUs (Intel Xeon).", "BoltzTraP2, band interpolation and Boltzmann transport (7 atoms, 4 bands, 303 irreducible k-points): 5 s on 4 vCPUs (Intel Xeon).", "BoltzTraP2, band interpolation and search for valleys (7 atoms, 4 bands, 303 irreducible k-points): 3 s on 4 vCPUs (Intel Xeon).", "Together these used 12 vCPU-minutes."]}}